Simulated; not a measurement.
{"formula": "SrAu3In6", "space_group": "P2_1/m", "property": "plasma frequency and Fermi velocity", "method": {"name": "r²SCAN", "program": "The DFT code and BoltzTraP2 26.3.1", "known_error": "In our tests on 28 metals, its plasma frequencies missed the measured ones by 13% in the median and were mostly too high, most of all in the magnets Fe and FeSn, at 1.7 and 2.6 times the measured."}, "notes": ["BoltzTraP2 interpolated the bands from 2277 irreducible k-points. The sums over the Fermi surface are at 300 K, without spin–orbit coupling. The plasma frequency is Drude's, unscreened. All electrons are taken to have one mean free path λ, which isn't calculated. Correlations that make electrons heavier are left out."], "values": {"plasma_frequency_eV": 4.24, "rms_fermi_velocity_1e5_m_per_s": 6.38, "resistivity_times_mean_free_path_1e-16_ohm_m2": 18.9, "lowest_plasma_frequency_eV": 3.21, "highest_plasma_frequency_eV": 5.59, "resistivity_times_mean_free_path_along_best_axis_1e-16_ohm_m2": 11.2, "resistivity_times_mean_free_path_along_worst_axis_1e-16_ohm_m2": 30.5}, "structure": {"cell": {"a": 10.086, "b": 4.62, "c": 10.441, "beta": 90.1}, "sites": [["Sr", "2e", 0.1004, 0.25, 0.2505], ["Au", "2e", 0.1244, 0.25, 0.6464], ["Au", "2e", 0.4799, 0.25, 0.319], ["Au", "2e", 0.7987, 0.25, 0.9669], ["In", "2e", 0.095, 0.25, 0.9159], ["In", "2e", 0.3919, 0.25, 0.5736], ["In", "2e", 0.4066, 0.25, 0.0514], ["In", "2e", 0.6624, 0.25, 0.7259], ["In", "2e", 0.7398, 0.25, 0.2343], ["In", "2e", 0.8757, 0.25, 0.5113]], "relaxed_in": "r²SCAN", "starting_structure": "a calculated one from the Alexandria database"}, "ground_state": {"method": "r²SCAN", "program": "dft", "energy_above_hull_meV_per_atom": 51, "magnetic_order": "none"}, "notes_on_the_results": {"notes": ["The plasma frequency is 5.59 eV along b, 3.52 at 12° from [101] and 3.21 at 10° from [10−1], with a root mean square of 4.24. On their own k-mesh, these sums have 0.41 states per eV and atom at the Fermi level.", "The resistivity times λ is 11.2 × 10⁻¹⁶ Ω m² along b, 26.9 at 21° from [101] and 30.5 at 19° from [10−1], with a harmonic mean of 18.9."]}, "run_times": {"this_property": ["r²SCAN single point with band energies, 12 runs (20 atoms, 90 k-points): from 43 s (bands at 52 k-points) to 2.5 min (bands at 759 k-points) on 16 vCPUs, summing to 18 min.", "BoltzTraP2, band interpolation and Boltzmann transport, 5 runs (20 atoms, 11 bands): from 5 s (52 irreducible k-points) to 37 s (2,277 irreducible k-points) on 4 vCPUs (AMD EPYC), summing to 65 s.", "Together these used 4.7 vCPU-hours."]}}